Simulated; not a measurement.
{"formula": "Fr5OsO6", "space_group": "C2/m", "property": "refractive index and optical absorption", "method": {"name": "r²SCAN by independent particles, moved to HSE06's gap, without excitons, local fields, phonons or spin–orbit coupling", "program": "dft", "known_error": "We have no test on magnets, and in our tests on 54 other crystals with direct gaps over 1.2 eV, it missed the refractive index measured below the gap by 3% on average."}, "notes": ["Spin–orbit coupling, which is left out, may change the gap and this spectrum.", "The onsets share the error of HSE06's gap. In our one test on a magnet of a 4d or 5d metal HSE06's gap was about 2 eV wider than the measured one, and in 44 magnetic insulators of 3d metals it missed by 0.7 eV on average.", "Coordinates of k are in the reciprocal axes of the conventional cell.", "The remaining notes are on the crystal's structure and ground state.", "Nearly all the compounds of Fr from which the hull is built are copies of like elements' compounds, so a missing competing phase is likelier than usual.", "The magnetic orders were compared without spin–orbit coupling, which is strong on Os, and can change which is lowest.", "r²SCAN can choose the wrong magnetic order, or give one to a crystal that really has none."], "caution": "Some of these results are doubtful; see the notes after them.", "structure": {"cell": {"a": 7.086, "b": 12.4, "c": 6.827, "beta": 109.81}, "sites": [["Fr", "2a", 0, 0, 0], ["Fr", "4g", 0, 0.34, 0], ["Fr", "4h", 0, 0.1679, 0.5], ["Os", "2d", 0, 0.5, 0.5], ["O", "4i", 0.3376, 0, 0.6796], ["O", "8j", 0.1666, 0.3922, 0.6692]], "relaxed_in": "r²SCAN", "starting_structure": "a guess, made by putting other elements into another crystal's structure, with its cell estimated from like compounds, by learned potentials and a fit to DFT's volumes"}, "values": {"refractive_index_at_long_wavelengths": 2.39, "electronic_permittivity": 5.71, "refractive_index_at_589_nm": 1.98, "refractive_index_at_589_nm_by_polarisation": {"at 36° from a": 1.79, "at 30° from b": 2.03, "at 55° from a": 2.1}, "birefringence_at_long_wavelengths": 0.196, "birefringence_at_589_nm": 0.313, "abbe_number": null, "onset_of_direct_absorption_at_1_per_μm_eV": 1.33, "onset_above_band_gap_eV": 0.09, "onset_of_direct_absorption_at_10_per_μm_eV": 1.35, "direct_absorption_at_589_nm_per_μm": 0, "efficiency_of_an_ideal_solar_cell_0.5_μm_thick_by_direct_absorption_percent": 17.7}, "ground_state": {"method": "r²SCAN", "program": "dft", "energy_above_hull_meV_per_atom": 11, "magnetic_order": "ferromagnetic"}, "notes_on_the_results": {"notes": ["Every transition is moved up by 1.09 eV, which makes the least direct gap 1.33 eV, as in HSE06. The band gap in HSE06 is 1.23 eV, and without phonons nothing is absorbed between the two.", "The transition across r²SCAN's least direct gap, at a point near k = (0.27, 0.27, −0.3), is weak: its Kane energy 2|p|²/m is 0.08 eV, as a mean over polarisations. The first transition at that point whose mean Kane energy is 1 eV or more lies 2.78 eV higher. But absorption is strong just above that gap, so the transition across the least direct gap doesn't describe the edge.", "The polarisations' onsets lie close together: their spread, from where one reaches 1 per μm to where all do, is 0.02 eV.", "Up to 8 eV, the mean ε₂, smoothed by 0.1 eV, has peaks of 9.0 at 1.5 eV, 6.8 at 4.1 eV and 2.1 at 5.5 eV.", "The mean index rises by 0.5163 from 656 to 486 nm, for an Abbe number of 1.9, which doesn't count, since the crystal absorbs at or near those wavelengths.", "Sunlight (AM1.5G) offers 38.3 mA/cm² above the band gap of 1.23 eV, of which a film 500 nm thick on a mirror, with no reflection at its front, absorbs 20.9 by direct transitions. With only the radiative loss of a perfect absorber with that gap, a film's efficiency would be 17.7%. That is as uncertain as the absorption near the edge.", "The shift exceeds the gap that it corrects, so the strength of the absorption near the edge is uncertain. Where that absorption is strong, the index is uncertain too, even at long wavelengths. In a magnet one shift for all transitions is crude, and those within an ion's own shell, which colour many such crystals, are missing. Its magnetic order, with its orbitals, has less symmetry than the given structure, and so adds to any difference between polarisations. Domains, or warmth, would average that part out. If p, d or f levels of Os form a band edge, spin–orbit coupling mixes them, which can brighten a weak or forbidden transition, though not one that parity forbids.", "HSE06 can hold up moments and open a false gap in a compound of a 4d or 5d metal that is really a metal, as many ruthenates and molybdates are.", "The remaining notes are on the crystal's structure and ground state.", "A distortion to a lower symmetry strains the crystal by up to 0.6% and shifts atoms by up to 0.02 Å, which is averaged out in the structure that is given.", "Without a U, the gap in r²SCAN of a compound with moments on an open d shell can be several times too narrow."]}, "run_times": {"this_property": ["HSE06 single point with band energies (12 atoms, 3×3×3 k-mesh, bands at 14 k-points, spin-polarised): 70 s on 32 vCPUs (Intel Xeon).", "r²SCAN single point with independent-particle optics, 2 runs (12 atoms, 150 k-points, spin-polarised): 86 s (1 k-point for the optics, 21 empty bands) and 17 min (58 empty bands, k·p interpolation between the k-points) on 16 vCPUs (Intel Xeon).", "Together these used 5.6 vCPU-hours."]}}